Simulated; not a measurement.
{"series": "The resistivity of Bi in place of an atom in conductors for wiring", "what_changes": "the conductor, and the site in a compound", "about": "These values are gathered from the members' own records, and the series may have further members that aren't given here. A pair of members is compared in the methods that have both. The methods disagree on it if two put it in opposite orders, each by more than any stated margin, and it's otherwise too close to tell if one is within that margin. Signs are counted likewise. A percentage is null where the mean size is within the margin. Agreement between methods doesn't show that they're right.", "quantities": [{"quantity": "the added resistivity in the dilute limit, in µΩ·cm per at.%, as a mean over directions", "methods_and_checks": ["The cold residual resistivity of a lone relaxed defect, by plane-wave PAW DFT, with no spin–orbit coupling. This method passed its lab check on elemental metals. The main method differed from the measured residual resistivities of 67 solutes and vacancies, in 12 elemental metals, by 30% on average, where our limit for passing is 35%. The 6 vacancies were off by a factor of 1.6 on average (5 too high), and the 12 solutes in cobalt by a factor of 1.6 on average (11 too low). The worst was a magnetic solute, too low by a factor of 4.9 in r²SCAN, but within a quarter in three other functionals. The main method differed from 6 less certain values, among them Ru's only two, by a factor of 2.3 on average. We found no measurement for Rh, Ir or a compound."], "members": [{"member": "Cu: Bi on the Cu site", "r²SCAN": 4.46, "PBEsol": 4.32, "RPBE": 4.73, "LAK": 4.9}, {"member": "Ir: Bi on the Ir site", "r²SCAN": 4.6, "PBEsol": 4.58, "RPBE": 4.67, "LAK": 4.75}, {"member": "Mo: Bi on the Mo site", "note": "Its r²SCAN energy of formation is about 0.3 eV lower than in the small cell, and so may not have converged.", "r²SCAN": 7.47, "PBEsol": 6.89, "RPBE": 7.27, "LAK": 8.5}, {"member": "Rh: Bi on the Rh site", "r²SCAN": 3.69, "PBEsol": 3.75, "RPBE": 3.8, "LAK": 3.71}, {"member": "Ta: Bi on the Ta site", "r²SCAN": 7.58, "PBEsol": 7.05, "RPBE": 7.57, "LAK": 8.76}, {"member": "Al: Bi on the Al site", "r²SCAN": 1.54, "PBEsol": 1.31, "RPBE": 1.31, "LAK": 1.57}, {"member": "Co: Bi on the Co site"}, {"member": "Nb: Bi on the Nb site", "r²SCAN": 6.32, "PBEsol": 6.07, "RPBE": 6.32, "LAK": 6.86}, {"member": "W: Bi on the W site", "note": "Spin–orbit coupling, which these values lack, raises the small cell's by 49%.", "r²SCAN": 9.91, "PBEsol": 9.15, "RPBE": 9.92, "LAK": 12.2}]}]}